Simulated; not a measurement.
{"formula": "ZrNi2Rh", "space_group": "P4/mmm", "property": "magnetic moments under pressure", "method": {"name": "r²SCAN, from cells of slightly less and more volume with the shape and atoms relaxed, at 0 K", "program": "dft", "known_error": "In our tests of r²SCAN on three strongly magnetic metals, the net moment's fall with pressure was within 12% of the measured one in two of them, but three times too small in YFe₂, and in 29 crystals whose d ln m/d ln V was 1 or more, another meta-GGA found no magnetic order in half, and typically differed by a factor of two in the rest."}, "caution": "The crystal's structure or ground state is in some doubt; see the notes after the results.", "values": {"log_moment_slope_with_log_volume": 2.61, "hydrostatic_bulk_modulus_GPa": 196}, "structure": {"cell": {"a": 3.771, "c": 3.851}, "sites": [["Zr", "1a", 0, 0, 0], ["Ni", "2e", 0, 0.5, 0.5], ["Rh", "1c", 0.5, 0.5, 0]], "relaxed_in": "r²SCAN", "starting_structure": "a calculated one from the Alexandria database"}, "ground_state": {"method": "r²SCAN", "program": "dft", "energy_above_hull_meV_per_atom": 0, "magnetic_order": "ferromagnetic"}, "notes_on_the_results": {"notes": ["With 2% less and more volume (steps of 0.02 in ln V), and the shape and atoms relaxed, in the same magnetic order, the pressure changes by +4.08 and −3.74 GPa, which is a bulk modulus of 196 GPa. Each 1% of volume changes a by 0.30% and c by 0.41%.", "The integral of the spin density's size, which is 0.29 μB per atom, changes by −5.72% when squeezed and by +4.70% when stretched, so d ln m/d ln V is 2.61. The net moment changes by −0.022 and +0.013 μB per formula unit.", "The remaining notes are on the crystal's structure and ground state.", "DFT often gives a metal weak moments that the real one lacks, so this one's may not be real."]}, "run_times": {"this_property": ["r²SCAN relaxation in a fixed cell, 7 runs (4 atoms, 3,920 k-points, spin-polarised, 1 step): 11 to 13 s each on 16 vCPUs (AMD EPYC), summing to 84 s."]}}